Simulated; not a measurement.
{"formula": "Cu2CdSiSe2S2", "space_group": "C2", "property": "point defect", "of": {"defect": "S vacancy"}, "method": {"name": "DD-RSH-CAM supercell at one k-point, with the atoms held where r²SCAN left them after a search in PBEsol, and corrected for its size", "program": "VASP 6.6.1, with our DFT code for the band gap and the permittivities, and pydefect 0.10.1 for the correction", "known_error": "Seven anion vacancies' levels were 0.2 eV from measured ones on average."}, "notes": ["Charges from +2 to −2 were calculated, in a supercell of 48 atoms whose images lie 10.3 Å apart. There, at one mean-value k-point, away from Γ, VASP relaxed 14 defect structures with PBEsol, and then, with r²SCAN, the best at each charge that the defect held. A relaxation stops, often at its first step in the second functional, once it is predicted to gain under 4 meV more in the first or 8 meV in the second, and that gain is counted. One that runs out of steps may have up to 50 meV left. The size correction (after Kumagai and Oba) uses a static permittivity of 9.6 to 10.7 by axis.", "Only the nearest neighbours are listed, so longer bonds may be left out.", "The remaining notes are on the crystal's structure and ground state.", "r²SCAN puts Cu's and Ag's filled d levels too high, so such a compound's gap is typically 0.6 to 1.1 eV too narrow, and can close."], "values": {"host_band_gap_eV": 2.41, "stable_charges": [2, 0, -1], "transition_levels": [{"charges": "+2/0", "above_valence_band_eV": 0.62, "below_conduction_band_eV": 1.79}, {"charges": "0/-1", "above_valence_band_eV": 2.27, "below_conduction_band_eV": 0.14}]}, "structure": {"cell": {"a": 11.878, "b": 5.59, "c": 5.598, "beta": 117.18}, "sites": [["Cu", "4c", 0.2504, 0, 0.2791], ["Cd", "2a", 0, 0.4972, 0], ["Si", "2b", 0, 0.018, 0.5], ["Se", "4c", 0.1342, 0.7866, 0.8546], ["S", "4c", 0.1269, 0.2277, 0.4059]], "relaxed_in": "r²SCAN", "starting_structure": "a calculated one from the Open Quantum Materials Database"}, "ground_state": {"method": "r²SCAN", "program": "our DFT code", "energy_above_hull_meV_per_atom": 12, "magnetic_order": "none"}, "notes_on_the_results": {"notes": ["VASP then ran DD-RSH-CAM on five of the defect's structures and on the perfect cell, with the atoms held. Those are the states that were stable in r²SCAN or might become so, and the hybrid hasn't tested any other charge. The valence-band top is the perfect cell's highest level, moved by r²SCAN's step from its k-point to the true top, and the gap of 2.4 eV is DD-RSH-CAM's by our DFT code. DD-RSH-CAM's share of exact exchange falls from 100% at short range to 13% at long range, which is the inverse of the crystal's electronic permittivity, and is half way between at 0.4 Å. In our tests DD-RSH-CAM gives Cu₂O its measured gap, but makes those of CuCl, CuBr and CuI 0.5 to 0.8 eV too wide.", "As the Fermi level rises through the gap, the defect's charge goes from +2 to 0, then −1. (+2/0) lies 0.62 eV above the valence-band top and 1.79 eV below the conduction-band bottom. It takes more than one electron at once (negative U), and there the charge +1 lies 0.69 eV higher. (0/−1) lies 2.27 eV above the valence-band top and 0.14 eV below the conduction-band bottom.", "Counting from the valence-band top, the study from r²SCAN's energies, in HSE06's gap of 1.9 eV, has (+2/0) at 0.22 eV; (0/−1) at 1.74 eV. That puts (+2/0) 1.65 eV and (0/−1) 0.12 eV below HSE06's conduction-band bottom.", "At a charge of +2, its nearest Si (at first 2.16 Å away) moves about 0.65 Å outwards, its 2 nearest Cu (at first 2.28 Å away) move about 0.7 Å outwards, and its nearest Cd (at first 2.56 Å away) moves about 0.7 Å outwards. At a charge of 0, its nearest Si (at first 2.16 Å away) moves about 0.2 Å inwards, its 2 nearest Cu (at first 2.28 Å away) move about 0.7 Å outwards, and its nearest Cd (at first 2.56 Å away) moves about 0.8 Å inwards. At a charge of −1, with one unpaired electron and 57% of the atoms' spin on one Cd, two Cu and one Si, one Cu atom nearby moves 1.2 Å towards the site, and then has 1 Si at 2.41 Å, 1 Cd at 2.58 Å, 1 Cu at 2.61 Å and 2 Se at 2.84 Å."]}, "run_times": {"this_property": ["Our DFT code, r²SCAN DFPT permittivity and Born charges with their ground state (8 atoms, 128 k-points, 726-point k-mesh for the density and further k-points of its own for the field's response): 2.1 min on 16 vCPUs (AMD EPYC).", "Our DFT code, RPA@r²SCAN dielectric matrix at one q-point with its ground state (8 atoms, 4 k-points, 690 empty bands, 150 eV screening cutoff): 13 s on 16 vCPUs (AMD EPYC).", "Our DFT code, DD-RSH-CAM single point (8 atoms, 5×5×5 k-mesh): 2.2 min on 16 vCPUs (AMD EPYC).", "Our DFT code, DD-RSH-CAM's screened stand-in single point with band energies (8 atoms, 5×5×5 k-mesh, bands at 2 k-points): 2.9 min on 16 vCPUs (AMD EPYC).", "Our DFT code, r²SCAN single point (8 atoms, 60 k-points): 9 s on 4 vCPUs (Intel Xeon 6975P-C).", "Our DFT code, HSE06 single point with band energies (8 atoms, 5×5×5 k-mesh, bands at 2 k-points): 2.1 min on 16 vCPUs (AMD EPYC).", "Our DFT code, r²SCAN single point with band energies (8 atoms, 128 k-points, bands at 4 k-points): 16 s on 4 vCPUs (AMD EPYC).", "Our DFT code, r²SCAN DFPT Γ-point phonons, permittivity and Born charges with their ground state (8 atoms, 128 k-points, 363-point k-mesh for the density and further k-points of its own for the field's response): 6.0 min on 4 vCPUs (Intel Xeon 6975P-C).", "pydefect, finite-size charge corrections, 18 runs: 2 to 3 s each on 4 vCPUs (AMD EPYC), summing to 44 s.", "Its runs, timed or not, include those on the perfect crystal, and the semilocal search for the defect's structures."]}}